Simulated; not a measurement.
{"formula": "YAgSe2", "space_group": "P2_12_12_1", "property": "point defect", "of": {"defect": "interstitial Ag"}, "method": {"name": "DD-RSH-CAM supercell at one k-point, with the atoms held where r²SCAN left them after a search in PBEsol, and corrected for its size", "program": "VASP 6.6.1, with our DFT code for the band gap and the permittivities, and pydefect 0.10.1 for the correction"}, "notes": ["Charges from +3 to −1 were calculated, in a supercell of 64 atoms whose images lie 10.9 Å apart. There, at one mean-value k-point, away from Γ, VASP relaxed twelve defect structures with PBEsol, and then, with r²SCAN, the best at each charge that the defect held. A relaxation stops, often at its first step in the second functional, once it is predicted to gain under 4 meV more in the first or 8 meV in the second, and that gain is counted. One that runs out of steps may have up to 50 meV left. The size correction (after Kumagai and Oba) uses a static permittivity of 14.6 to 17.3 by axis.", "VASP then ran DD-RSH-CAM on three of the defect's structures and on the perfect cell, with the atoms held. Those are the states that were stable in r²SCAN or might become so, with any other spin that lay lowest in PBEsol but that neither of the two could hold, and the hybrid hasn't tested any other charge. The valence-band top is the perfect cell's highest level, moved by r²SCAN's step from its k-point to the true top, and the gap of 2.3 eV is DD-RSH-CAM's by our DFT code. DD-RSH-CAM's share of exact exchange falls from 100% at short range to 13% at long range, which is the inverse of the crystal's electronic permittivity, and is half way between at 0.4 Å.", "Where Ag has a partly filled d or f shell, its levels are less sure, since its structures and spins come from semilocal functionals, and a hybrid too can misplace such a shell.", "Only its likeliest places were calculated, so a lower one may have been missed. Only the nearest neighbours are listed, so longer bonds may be left out.", "A shallow level's depth isn't the hybrid's own, since the model takes its mass and permittivity from the study in r²SCAN.", "The remaining notes are on the crystal's structure and ground state.", "A real form can lie above another if it is made at high pressure or temperature. DFT can also misrank two forms, as r²SCAN puts rutile above anatase, and hcp Co above bcc.", "r²SCAN puts Cu's and Ag's filled d levels too high, so such a compound's gap is typically 0.6 to 1.1 eV too narrow, and can close."], "structure": {"cell": {"a": 4.243, "b": 6.821, "c": 13.787}, "sites": [["Ag", "4a", 0.005, 0.2051, 0.3743], ["Y", "4a", 0.2302, 0.7055, 0.3725], ["Se", "4a", 0.2305, 0.5905, 0.7262], ["Se", "4a", 0.2349, 0.991, 0.5258]], "relaxed_in": "r²SCAN", "starting_structure": "a calculated one from the Materials Project"}, "values": {"host_band_gap_eV": 2.32, "stable_charges": [1, 0], "transition_levels": [{"charges": "+1/0", "above_valence_band_eV": 2.27, "below_conduction_band_eV": 0.05, "kind": "shallow donor"}]}, "ground_state": {"method": "r²SCAN", "program": "our DFT code", "energy_above_hull_meV_per_atom": 10, "magnetic_order": "none"}, "notes_on_the_results": {"notes": ["As the Fermi level rises through the gap, the defect's charge goes from +1 to 0. (+1/0) is shallow: no deeper state of its electron was found, and a hydrogen-like model with a calculated band mass of 0.96 free-electron masses binds it by roughly 0.05 eV. No negative state was found to be stable in the gap (though the crossing (+1/−1) lies only 0.18 eV inside the conduction band).", "Counting from the valence-band top, the study from r²SCAN's energies, in HSE06's gap of 2.1 eV, has (+1/0) shallow, about 0.05 eV from the conduction-band bottom by a hydrogen-like model.", "At a charge of +1, it has 4 Se at 2.66 to 2.83 Å and 3 Ag at 2.89 to 3.10 Å, and one Ag atom has moved 1.5 Å away from it.", "The remaining notes are on the crystal's structure and ground state.", "The crystal lies 10 meV per atom above another structure of this formula, one built by analogy with a form of YAgTe₂, in space group P-42_1m."], "on_the_method": {"known_error": "This sort of defect wasn't checked systematically, but donors' levels deeper than 0.1 eV were 0.4 eV from measured ones on average, and anion vacancies' 0.2 eV."}}, "run_times": {"this_property": ["Our DFT code, r²SCAN DFPT permittivity and Born charges with their ground state (16 atoms, 48 k-points, further k-points of its own for the field's response): 81 s on 16 vCPUs (AMD EPYC).", "Our DFT code, RPA@r²SCAN dielectric matrix at one q-point with its ground state (16 atoms, 2 k-points, 1,664 empty bands, 150 eV screening cutoff): 60 s on 16 vCPUs (AMD EPYC).", "Our DFT code, DD-RSH-CAM single point (16 atoms, 24 k-points): 3.5 min on 16 vCPUs (AMD EPYC).", "Our DFT code, DD-RSH-CAM's screened stand-in single point with band energies (16 atoms, 24 k-points, bands at 2 k-points): 4.1 min on 16 vCPUs (AMD EPYC).", "Our DFT code, r²SCAN single point (16 atoms, 24 k-points): 18 s on 4 vCPUs (AMD EPYC).", "Our DFT code, HSE06 single point with band energies (16 atoms, 24 k-points, bands at 2 k-points): 3.4 min on 16 vCPUs (AMD EPYC).", "Our DFT code, r²SCAN single point with band energies (16 atoms, 64 k-points, bands at 4 k-points): 32 s on 4 vCPUs (AMD EPYC).", "Our DFT code, r²SCAN DFPT Γ-point phonons, permittivity and Born charges with their ground state (16 atoms, 48 k-points, further k-points of its own for the field's response): 3.0 min on 16 vCPUs (AMD EPYC).", "pydefect, finite-size charge corrections, 13 runs: 2 to 3 s each on 4 vCPUs (AMD EPYC), summing to 32 s.", "Its runs, timed or not, include those on the perfect crystal, and the semilocal search for the defect's structures."]}}